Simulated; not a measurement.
{"molecule": "Ir(O2CH)2", "what": "The cross section and rate for the ionisation of bis(formato)iridium by electrons, with its polarisability, in the gas", "formula": "C2H2IrO4", "ligands": {"O2CH": "formato"}, "about": "Each species is calculated as one molecule in vacuum, in its lowest form found. Molecules are chosen to fill series, and some have never been made.", "series": ["The ions of M(O2CH)2, in the gas", "The ions of IrX2, in the gas", "The ions of Ir(O2CH)ₙ, in the gas"], "method": {"structure": "The lowest form found of the neutral, a doublet, from starts that the learned potential OrbMol-v2 proposed. It was relaxed in ωB97X-D3(BJ), in PySCF.", "cross_section": "The binary-encounter-Bethe (BEB) model of Kim and Rudd (Phys. Rev. A 50, 3954), a formula with no fitted constant, on the binding and kinetic energies of Hartree–Fock orbitals from PySCF 2.15.1. Those are in def2-TZVP. The level with the largest share (98%) of the orbital that ωB97X-D3(BJ)'s ion lacks is moved to ωB97M-V's vertical ionisation energy, as is any that lies above that, and the others keep Hartree–Fock's energies, which are often too deep. The rates depend strongly on those levels, so they're rougher than the peak. It's the total over all the ions that a collision gives, but leaves out excitation followed by autoionisation. Orbitals of like energies are listed together. Atoms beyond Ne have that basis uncontracted, and SBKJC core potentials, after Huo and Kim (Chem. Phys. Lett. 319, 576). Ionisation from those cores is left out.", "on_G₀W₀'s_levels": "The same sum, on ωB97X-D3(BJ)'s orbitals in that basis, with their binding energies from PySCF's G₀W₀ (density-fitted, by analytic continuation), and with no level moved. Each estimates a band of the photoelectron spectrum, without spin–orbit coupling, though beyond about 20 eV a real band often breaks up into satellites. Levels that DFT puts deeper than 40 eV only keep DFT's energies, and are marked so. A level's make-up is Löwdin's, in the free atoms' orbitals. Each spin has levels of its own, which only roughly stand for the ion's multiplets.", "dipole_and_polarisability": "ωB97M-V without its VV10 term, in PySCF, with all electrons in x2c-TZVPPall and diffuse functions. The polarisability is the electronic part alone, from the dipole in small static fields."}, "checks_against_measurements": ["On 1 measured peak cross section of a transition metal's compound, BEB on Hartree–Fock's levels is off by 0.30 Å² (2.0%), but that is too few to judge. BEB on G₀W₀'s levels is off by 9.7%.", "The rates, and the cross sections away from the peak, aren't checked.", "On 23 measured first photoelectron bands of transition metals' compounds (mostly closed shells), G₀W₀ is off by a mean of 0.25 eV (2.6%) and at most 0.7 eV, which passes the limit of 5% that was set beforehand. Their deeper levels aren't checked.", "On 16 measured polarisabilities (of hydrides, halides, three metallocenes and OsO4), ωB97M-V is off by a mean of 0.31 Å³ (3.6%), which passes the limit of 6% that was set beforehand, as do its trends. It had no case like this one, so this counts as unchecked."], "vertical_ionisation_energy_eV": {"ωB97M-V": 8.81, "PBE0-D3(BJ)": 8.65, "r²SCAN-D4": 8.56, "B2GP-PLYP-D3(BJ)": 8.83, "CCSD(T)": 8.85}, "Hartree–Fock_orbitals_[binding_eV,kinetic_eV,electrons]": [[9.7, 49.6, 1, "moved to the ionisation energy"], [10.5, 63.5, 1], [10.7, 50.1, 1], [11.2, 64.4, 1], [11.9, 66.5, 2], [12.5, 65.3, 1], [13.3, 61.3, 2], [13.6, 66.2, 3], [13.9, 59.1, 2], [14.8, 57.3, 1], [14.8, 66.4, 2], [15.6, 52.1, 2], [17.6, 47.3, 2], [18.1, 46.1, 2], [18.8, 62.0, 2], [19.4, 58.9, 2], [20.0, 55.7, 2], [20.5, 56.5, 2], [23.5, 49.1, 4], [36.8, 77.9, 4], [40.3, 68.0, 4], [65.7, 60.6, 2], [67.7, 60.1, 3], [68.7, 60.3, 1], [114.7, 45.7, 2], [310.4, 436.1, 4], [560.4, 794.5, 8]], "BEB_cross_section_Å²": {"10 eV": 0.08, "12 eV": 0.36, "15 eV": 1.32, "20 eV": 3.65, "30 eV": 7.89, "50 eV": 12.0, "70 eV": 13.4, "100 eV": 13.8, "200 eV": 11.9, "500 eV": 7.44, "1000 eV": 4.63}, "its_peak": {"eV": 94, "Å²": 13.8}, "BEB_rate_coefficient_for_Maxwellian_electrons_m³_per_s": {"kT = 2 eV": {"value": 2.3e-16, "with_the_methods'_highest_and_lowest_ionisation_energies": [2.3e-16, 2.5e-16]}, "kT = 3 eV": {"value": 2e-15, "with_the_methods'_highest_and_lowest_ionisation_energies": [1.9e-15, 2e-15]}, "kT = 5 eV": {"value": 1.4e-14, "with_the_methods'_highest_and_lowest_ionisation_energies": [1.4e-14, 1.4e-14]}, "kT = 10 eV": {"value": 7.9e-14, "with_the_methods'_highest_and_lowest_ionisation_energies": [7.9e-14, 7.9e-14]}}, "on_G₀W₀'s_levels": {"G₀W₀_levels_[binding_eV,kinetic_eV,electrons,make-up]": [[8.6, 47.7, 1, "71% Ir 5d, 23% Ir 6s"], [8.7, 61.3, 1, "88% Ir 5d"], [9.2, 62.0, 1, "88% Ir 5d"], [9.3, 48.2, 1, "72% Ir 5d, 23% Ir 6s"], [9.6, 63.2, 1, "94% Ir 5d"], [9.8, 68.4, 1, "68% Ir 5d, 32% O 2p"], [10.0, 63.9, 1, "93% Ir 5d"], [12.0, 68.3, 3, "98% O 2p"], [12.3, 64.1, 2, "96% O 2p"], [12.7, 60.6, 3, "75% O 2p"], [13.2, 68.4, 2, "84% O 2p"], [14.3, 53.4, 2, "54% O 2p"], [16.1, 46.7, 3, "60% O 2p, 34% C 2p"], [16.4, 46.1, 1, "57% O 2p, 30% C 2p"], [16.9, 63.6, 2, "76% O 2p"], [17.6, 59.5, 4, "61% O 2p"], [18.0, 59.3, 2, "55% O 2p"], [21.0, 49.1, 2, "24% C 2p, 22% O 2p"], [21.3, 46.6, 2, "25% O 2p, 22% C 2s"], [31.3, 79.5, 4, "69% O 2s, 26% C 2p"], [34.6, 68.5, 4, "55% O 2s, 23% C 2s"], [59.6, 60.9, 3, "100% Ir 5p", "DFT's"], [60.6, 60.5, 3, "98% Ir 5p", "DFT's"], [103.3, 46.8, 2, "99% Ir 5s", "DFT's"], [283.8, 435.5, 4, "99% C 1s", "DFT's"], [524.2, 793.8, 8, "100% O 1s", "DFT's"]], "BEB_cross_section_Å²": {"10 eV": 0.288, "12 eV": 1.05, "15 eV": 2.74, "20 eV": 5.89, "30 eV": 10.8, "50 eV": 15.3, "70 eV": 16.7, "100 eV": 16.8, "200 eV": 14.1, "500 eV": 8.71, "1000 eV": 5.39}, "its_peak": {"eV": 86, "Å²": 16.9}, "BEB_rate_coefficient_for_Maxwellian_electrons_m³_per_s": {"kT = 2 eV": 5.5e-16, "kT = 3 eV": 3.8e-15, "kT = 5 eV": 2.3e-14, "kT = 10 eV": 1.1e-13}, "agreement": "Its first level, at 8.60 eV, is 4% below ωB97M-V's vertical ionisation energy without its spin–orbit shift. Its peak is 22% above that on Hartree–Fock's levels, and its rate at kT = 3 eV is 97% above theirs."}, "in_ωB97M-V": {"dipole_moment_D": 0.0, "mean_polarisability_Å³": 10.3}, "atoms_in_ωB97X-D3(BJ)_Å": "Ir 0.000 0.000 0.000; O 0.537 -1.901 -0.573; C 1.345 -1.423 -1.422; O 1.413 -0.161 -1.486; H 1.950 -2.067 -2.066; O -1.412 0.161 1.487; C -1.347 1.424 1.420; O -0.539 1.901 0.571; H -1.955 2.067 2.062", "run_times": ["ωB97X-D3(BJ) relaxations of a neutral species, with its vibrations, and its single points in four functionals and with spin–orbit coupling, and its ions at that structure, its Hartree–Fock orbitals and its dipole in small fields, in PySCF (9 atoms): 1,176 s on 8 vCPUs (AMD EPYC).", "ωB97X-D3(BJ) single points of a neutral and its cation, with the neutral's Hartree–Fock orbitals and G0W0 levels, in PySCF (9 atoms): 172 s on 8 vCPUs (AMD EPYC)."]}